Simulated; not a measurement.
{"formula": "Ta4VW3", "space_group": "Pmmm", "property": "electric field gradients and quadrupole couplings", "method": {"name": "r²SCAN", "program": "dft", "known_error": "In our tests on 74 crystals, none a known magnet or with a U, 83 quadrupole couplings lay typically 10% from the measured ones, but small ones can be far off, and in four salts with nearly degenerate d orbitals Fe's Mössbauer splittings were mostly 1.6 to 3 times too large."}, "notes": ["The gradients are for atoms at rest. Vzz is the tensor's principal value of largest size. A coupling is the size of eQVzz/h, for the isotope's tabulated quadrupole moment Q (Stone, IAEA, INDC(NDS)-0833, 2021). A site's number counts its element's sites in the structure's order.", "Spin–orbit coupling is left out, which can move the gradients at and beside Ta and W. In our tests it moved some heavy elements' by next to nothing, and Bi's in Bi₂Se₃ by over half.", "We haven't compared a gradient at W1 and W2 with measurement, so the known error doesn't cover it.", "The gradients are those of the magnetic state, whose order, uneven filling of the orbitals or slight distortion can give a site a gradient or an asymmetry that the structure's symmetry forbids. Where it makes a site's atoms differ, the largest is given. An NQR line leaves out the hyperfine field of that order, which would split it.", "The remaining notes are on the crystal's structure and ground state.", "A non-collinear magnetic order, of which none was calculated, may be lower.", "r²SCAN can give a metal moments that are too large, or that the real one lacks, and can choose the wrong order."], "caution": "Some of these results are doubtful; see the notes after them.", "structure": {"cell": {"a": 3.222, "b": 4.546, "c": 9.112}, "sites": [["Ta", "1a", 0, 0, 0], ["Ta", "1c", 0, 0, 0.5], ["Ta", "2r", 0, 0.5, 0.2504], ["V", "1f", 0.5, 0.5, 0], ["W", "1h", 0.5, 0.5, 0.5], ["W", "2s", 0.5, 0, 0.2461]], "relaxed_in": "r²SCAN", "starting_structure": "a calculated one from the Alexandria database"}, "values": {"sites": {"Ta1": {"Vzz_1e21_V_per_m2": 14.1, "asymmetry": 0.86, "isotope": "181Ta", "quadrupole_coupling_size_MHz": 1078, "highest_NQR_line_MHz": 213}, "Ta2": {"Vzz_1e21_V_per_m2": 1.66, "asymmetry": 0.06, "isotope": "181Ta", "quadrupole_coupling_size_MHz": 127, "highest_NQR_line_MHz": 27.3}, "Ta3": {"Vzz_1e21_V_per_m2": -7.16, "asymmetry": 0.84, "isotope": "181Ta", "quadrupole_coupling_size_MHz": 549, "highest_NQR_line_MHz": 109}, "V": {"Vzz_1e21_V_per_m2": -0.35, "asymmetry": 0.11, "Vzz_axis": "along b", "isotope": "51V", "quadrupole_coupling_size_MHz": 0.435, "highest_NQR_line_MHz": 0.093}, "W1": {"Vzz_1e21_V_per_m2": -1.77, "asymmetry": 0.09}, "W2": {"Vzz_1e21_V_per_m2": -1.96, "asymmetry": 0.02}}}, "ground_state": {"method": "r²SCAN", "program": "dft", "energy_above_hull_meV_per_atom": 33, "magnetic_order": "antiferromagnetic"}, "notes_on_the_results": {"notes": ["At V, a coarser mesh of k-points changes the gradient by 18%.", "By Löwdin's projections, V's d orbitals hold 3.85 electrons, and dxy + dx²−y² − (dxz + dyz)/2 − dz² is +0.01, with z along the axis of Vzz. These counts move charge from anions to cations, so they compare only between sites with like neighbours, and to about 0.03 electron. A positive imbalance makes Vzz more positive, but uneven p orbitals, which aren't counted, often outweigh it.", "At Ta1, Ta2, Ta3, W1 and W2, a coarser mesh of k-points may change the gradient by up to a quarter, or by 0.04 × 10²¹ V/m² where it is small.", "Where the asymmetry is near 1, Vzz's sign and axis say little."]}, "run_times": {"this_property": ["r²SCAN single point with electric field gradients, 2 runs (16 atoms, spin-polarised): 74 s (320 k-points) and 2.2 min (720 k-points) on 16 vCPUs (AMD EPYC).", "r²SCAN single point (16 atoms, 384 k-points, spin-polarised): 84 s on 16 vCPUs (AMD EPYC).", "Together these used 77 vCPU-minutes."]}}